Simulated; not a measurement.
{"formula": "K2PdO2", "space_group": "Immm", "property": "band gap under pressure", "method": {"name": "r²SCAN, from cells of slightly less and more volume with the shape and atoms relaxed, at 0 K", "program": "dft", "known_error": "In our tests of r²SCAN on nine mostly stiff crystals without moments, the gap's dE/d ln V was on average 1.0 eV from the measured one and its dE/dP 7 meV per GPa, though a soft crystal's error per GPa can be many times that."}, "notes": ["The remaining notes are on the crystal's structure and ground state.", "In our tests on compounds of Rh, Ir, Pd, Pt or Au with oxygen or a halogen, the gap in r²SCAN was typically 30 to 50% narrower than HSE06's, which may itself be too wide."], "values": {"gap_slope_with_pressure_meV_per_GPa": 30.3, "gap_slope_with_log_volume_eV": -1.82, "least_direct_gap_slope_with_log_volume_eV": -1.92, "hydrostatic_bulk_modulus_GPa": 59.9}, "structure": {"cell": {"a": 3.133, "b": 6.045, "c": 8.5}, "sites": [["K", "4i", 0, 0, 0.3245], ["Pd", "2b", 0, 0.5, 0.5], ["O", "4g", 0, 0.2208, 0]], "relaxed_in": "r²SCAN", "starting_structure": "a calculated one from the Materials Project"}, "ground_state": {"method": "r²SCAN", "program": "dft", "energy_above_hull_meV_per_atom": 0, "band_gap_eV": 1.8, "magnetic_order": "none"}, "notes_on_the_results": {"notes": ["With 2% less and more volume (steps of 0.02 in ln V), and the shape and atoms relaxed, the pressure changes by +1.25 and −1.14 GPa, which is a bulk modulus of 59.9 GPa. Each 1% of volume changes a by 0.15%, b by 0.32% and c by 0.53%.", "The r²SCAN gap changes by +36 meV when squeezed and by −36 meV when stretched, so dE/d ln V is −1.82 eV and dE/dP is 30.3 meV per GPa.", "The least direct gap changes by +39 meV when squeezed and by −38 meV when stretched, so its dE/d ln V is −1.92 eV and its dE/dP is 32.0 meV per GPa."]}, "run_times": {"this_property": ["r²SCAN relaxation in a fixed cell, 6 runs (5 atoms, 576 k-points): from 13 s (1 step) to 22 s (4 steps) on 4 vCPUs (AMD EPYC), summing to 1.8 min.", "r²SCAN single point with band energies, 3 runs (5 atoms, 135 k-points, bands at 73 k-points): 7 s each on 4 vCPUs (AMD EPYC), summing to 21 s.", "Together these used 8.6 vCPU-minutes."]}}